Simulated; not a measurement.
{"formula": "YScSe3", "space_group": "C2/m", "property": "point defect", "of": {"defect": "interstitial Se"}, "method": {"name": "r²SCAN+rVV10 supercell at one k-point, searched from several starting structures in PBEsol, corrected for its size, and set against HSE06's band edges", "program": "VASP 6.6.1, with our DFT code for the band edges and the permittivity, and pydefect 0.10.1 for the correction"}, "notes": ["Charges from 0 to −2 were calculated, in a supercell of 50 atoms whose images lie 11.0 Å apart. There, at one mean-value k-point, away from Γ, VASP relaxed eight defect structures with PBEsol, and then, with r²SCAN+rVV10, the best at each charge that the defect held. A relaxation stops, often at its first step in the second functional, once it is predicted to gain under 4 meV more in the first or 8 meV in the second, and that gain is counted. One that runs out of steps may have up to 50 meV left. The size correction (after Kumagai and Oba) uses a static permittivity of 18 to 26 by axis.", "Only its likeliest places were calculated, so a lower one may have been missed. Only the nearest neighbours are listed, so longer bonds may be left out."], "caution": "The crystal's structure or ground state is in some doubt; see the notes after the results.", "values": {"host_band_gap_eV": 1.44, "stable_charges": [0], "further_charges_may_be_stable": true, "transition_levels": [], "formation_energy_with_fermi_level_at_valence_band_top_eV": {"0": 1.46}, "formation_energy_with_fermi_level_in_mid_gap_eV": 1.46, "growth_for_these_energies": {"favours_the_defect": "most", "chemical_potentials_from_elements_at_0_K_eV": {"Se": -0.23}, "in_equilibrium_with": ["the phases into which the crystal would decompose, in its place", "solid Y₂Se₃ from the Materials Project", "solid Y₈Se₁₅ (structure by analogy)"]}, "opposite_growth": {"chemical_potentials_from_elements_at_0_K_eV": {"Se": -1.92}, "in_equilibrium_with": ["the phases into which the crystal would decompose, in its place", "solid Sc₂Se₃ from the Materials Project", "solid Sc₃Se₄ (structure by analogy)"], "adds_to_formation_energy_eV": 1.69}}, "structure": {"cell": {"a": 6.822, "b": 12.063, "c": 6.68, "beta": 109.79}, "sites": [["Y", "4g", 0, 0.3318, 0], ["Sc", "2a", 0, 0, 0], ["Sc", "2d", 0, 0.5, 0.5], ["Se", "4i", 0.25, 0, 0.743], ["Se", "8j", 0.244, 0.156, 0.2535]], "relaxed_in": "r²SCAN+rVV10", "starting_structure": "a calculated one from the Alexandria database"}, "ground_state": {"method": "r²SCAN+rVV10", "program": "our DFT code", "energy_above_hull_meV_per_atom": 25, "magnetic_order": "none"}, "notes_on_the_results": {"notes": ["Aligned by the mean electrostatic potential, HSE06's valence-band top lies 0.22 eV below r²SCAN+rVV10's, and its conduction-band bottom 0.23 eV above r²SCAN+rVV10's, whose gap is 0.99 eV with the supercell's settings. Unless it is said below, a deep level stays put while those edges move, so its depth changes by that edge's shift.", "The defect is neutral at every Fermi level, with no level in the gap.", "At a charge of 0, it has 1 Se at 2.40 Å, 1 Y at 2.78 Å and 1 Sc at 2.87 Å, and one Se atom has moved 1.2 Å away from it.", "These energies put the crystal 25 meV per atom above its competing phases of other formulas, which is within the functional's error, so it is taken as level with them, which narrows the chemical potentials' range or fixes them. From its element at 0 K, whatever else that would form, it costs 0.23 eV less.", "No run was made at a positive charge, since the search stops where PBEsol shows no level of the defect's own for more holes, so such a state isn't ruled out.", "The remaining notes are on the crystal's structure and ground state.", "At its size, the gap in r²SCAN+rVV10 is typically 20 to 40% too narrow, by our tests, and can be under half the real one."], "on_the_method": {"known_error": "This sort of defect wasn't checked systematically, but donors' levels deeper than 0.1 eV were 0.4 eV from measured ones on average, and anion vacancies' 0.6 eV; formation energies were 0.5 eV off for Schottky and Frenkel pairs, nearly all in halides, and a like calculation of neutral oxygen vacancies was 0.8 eV off."}}, "run_times": {"this_property": ["Our DFT code, r²SCAN single point, 2 runs (10 atoms): 8 s (36 k-points) and 21 s (180 k-points) on 4 vCPUs (AMD EPYC).", "Our DFT code, r²SCAN single point with band energies, 3 runs (10 atoms): from 12 s (80 k-points, bands at 4 k-points) to 25 s (36 k-points, bands at 68 k-points) on 4 vCPUs (AMD EPYC), summing to 50 s.", "Our DFT code, HSE06 single point (10 atoms, 4×4×4 k-mesh): 78 s on 16 vCPUs (AMD EPYC).", "Our DFT code, r²SCAN DFPT Γ-point phonons, permittivity and Born charges with their ground state (10 atoms, 4×4×4 k-mesh, further k-points of its own for the field's response): 65 s on 16 vCPUs (AMD EPYC).", "pydefect, finite-size charge corrections, 3 runs: 2 to 4 s each on 4 vCPUs (Intel Xeon), summing to 8 s.", "Its runs, timed or not, include those on the perfect crystal, and any on an element, but not those behind its hull of competing phases."]}}